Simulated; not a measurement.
{"formula": "Sr4Bi6O19", "space_group": "I23", "property": "second-order optical susceptibility", "method": {"name": "r²SCAN perturbation theory to third order, for the electrons at low frequency with the ions held", "program": "The DFT code, with our own scripts for the figures over directions", "known_error": "In our tests on CdTe, ZnGeP₂, GaAs and ZnO, whose gaps in r²SCAN are under 1.5 eV, the largest entries were 1.2, 1.2, 1.35 and 3.2 times those measured with infrared light (ZnO's by Zu et al., arXiv:2304.14532), and a smaller entry was far rougher."}, "notes": ["The response has local fields but no excitons, and keeps r²SCAN's own gap, which is about 0.7 eV on its k-mesh, though a mesh can miss the band edges.", "d is half of χ⁽²⁾, in Voigt's notation with x, y and z along a, b and c. Symmetry, and Kleinman's at low frequency, gives the entries that aren't listed, and all change sign in the inverted crystal.", "A powder's d is Kurtz and Perry's root mean square over orientations, which ignores phase matching. The largest d is a size, without its sign.", "Miller's ratio is the powder's d over the cube of the mean linear susceptibility.", "A direction in square brackets is a lattice vector's.", "The tests that give the known error had no compound of Bi.", "The values leave out spin–orbit coupling."], "structure": {"cell": {"a": 9.717}, "sites": [["Sr", "8c", 0.1433, 0.1433, 0.1433], ["Bi", "12e", 0.1665, 0.5, 0], ["O", "2a", 0, 0, 0], ["O", "12d", 0.3574, 0, 0], ["O", "24f", 0.0087, 0.2845, 0.6783]], "relaxed_in": "r²SCAN", "starting_structure": "a calculated one from the Alexandria database"}, "values": {"powder_d_pm_per_V": 0.26, "largest_d_with_pump_and_harmonic_polarised_alike_pm_per_V": 0.36, "light_polarised_for_that_d": "along [111]", "d_pm_per_V": {"d14": 0.31}, "refractive_index": 2.113, "miller_ratio_pm_per_V": 0.006}, "ground_state": {"method": "r²SCAN", "program": "dft", "energy_above_hull_meV_per_atom": 66, "magnetic_order": "none"}, "notes_on_the_results": {"notes": ["The remaining notes are on the crystal's structure and ground state.", "At its size, the gap in r²SCAN is typically 20 to 40% too narrow, by our tests, and can be under half the real one."]}, "run_times": {"this_property": ["r²SCAN DFPT Raman tensors and χ⁽²⁾ with their ground state (29 atoms, 3×3×3 k-mesh, 5×5×5 k-mesh for the density and further k-points of its own for the field's response): 9.7 min on 16 vCPUs (Intel Xeon)."]}}